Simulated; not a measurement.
{"formula": "BaNiC2", "space_group": "Amm2", "property": "band gap", "method": {"name": "HSE06, without phonons or spin–orbit coupling, but for the values that name the coupling", "program": "dft", "known_error": "In our tests on eight compounds of Cr, Fe, Co or Ni without moments, HSE06's gap was always wider than the measured one, by 0.5 to 2.3 eV, about as much as it lay above plain r²SCAN's."}, "notes": ["HSE06's band edges were sought on its k-mesh, at points where the ground state's bands lie at or near their edges, and where its own levels pointed to a narrower gap. So a place that symmetry doesn't fix is usually taken from those bands, and is only rough.", "Coordinates of k are in the reciprocal axes of the conventional cell."], "caution": "The crystal's structure or ground state is in some doubt; see the notes after the results.", "values": {"band_gap_eV": 0.86, "gap_type": "indirect", "valence_top_at": "near k = (0.5, 0.23, 0)", "conduction_bottom_at": "near k = (0.5, 0.37, 0.4)", "least_direct_gap_eV": 0.93, "least_direct_gap_at": "near k = (0.5, 0.23, 0)", "band_gap_with_spin_orbit_eV": 0.79}, "structure": {"cell": {"a": 4.395, "b": 4.628, "c": 6.192}, "sites": [["Ba", "2a", 0, 0, 0], ["Ni", "2b", 0.5, 0, 0.3761], ["C", "4e", 0.5, 0.1431, 0.6822]], "relaxed_in": "r²SCAN", "starting_structure": "a calculated one from the Alexandria database"}, "ground_state": {"method": "r²SCAN", "program": "dft", "energy_above_hull_meV_per_atom": 51, "band_gap_eV": 0.42, "magnetic_order": "none"}, "notes_on_the_results": {"notes": ["The gap with spin–orbit coupling is HSE06's, less the 0.07 eV that the coupling takes from the gap in r²SCAN on this structure.", "The remaining notes are on the crystal's structure and ground state.", "Another structure of this formula, one from our own calculations in space group P4/nmm, lies 22 meV per atom below the crystal."]}, "run_times": {"this_property": ["HSE06 single point with band energies (4 atoms, 216 k-points, bands at 9 k-points): 14 s on 16 vCPUs (AMD EPYC).", "r²SCAN+SOC single point with band energies (4 atoms, 216 k-points, with a search for the band edges over many further k-points): 32 s on 4 vCPUs (AMD EPYC).", "Together these used 5.9 vCPU-minutes.", "Of these, the runs added for a study of the band edges with spin–orbit coupling (methods run: r²SCAN+SOC) used 2.1 vCPU-minutes.", "A calculation may also rest on runs that weren't added for it."]}}